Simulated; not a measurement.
{"formula": "Ca2ZnO3", "space_group": "Cmc2_1", "property": "point defect", "of": {"defect": "Zn on Ca's site"}, "method": {"name": "r²SCAN supercell at one k-point, searched from several starting structures in PBEsol, corrected for its size, and set against HSE06's band edges", "program": "VASP 6.6.1, with our DFT code for the band edges and the permittivity, and pydefect 0.10.1 for the correction"}, "notes": ["Charges from +2 to −2 were calculated, in a supercell of 72 atoms whose images lie 9.7 Å apart. There, at one mean-value k-point, away from Γ, VASP relaxed 17 defect structures with PBEsol, and then, with r²SCAN, the best at each charge that the defect held. A relaxation stops, often at its first step in the second functional, once it is predicted to gain under 4 meV more in the first or 8 meV in the second, and that gain is counted. One that runs out of steps may have up to 50 meV left. The size correction (after Kumagai and Oba) uses a static permittivity of 7.1 to 13.7 by axis.", "An electron that might trap itself beside it wasn't sought. Only the nearest neighbours are listed, so longer bonds may be left out. HSE06 often makes so wide a gap too narrow, by a few tenths of an eV or, in the widest, by over 2 eV, so levels may lie further from one edge or both than is given, and one just inside the true gap may be missed. The edges' error also passes into the formation energies of charged states, and of those with a shallow or localised carrier.", "The remaining notes are on the crystal's structure and ground state.", "The gap in r²SCAN is typically 20 to 30% too narrow, by our tests."], "caution": "Some of these results are doubtful; see the notes after them.", "structure": {"cell": {"a": 11.246, "b": 6.483, "c": 4.83}, "sites": [["Ca", "8b", 0.1601, 0.1772, 0], ["Zn", "4a", 0, 0.3382, 0.4701], ["O", "4a", 0, 0.3683, 0.051], ["O", "8b", 0.1536, 0.1766, 0.5095]], "relaxed_in": "r²SCAN", "starting_structure": "a calculated one from the Alexandria database"}, "values": {"host_band_gap_eV": 4.07, "stable_charges": [0], "transition_levels": [], "formation_energy_with_fermi_level_at_valence_band_top_eV": {"0": 0.11}, "formation_energy_with_fermi_level_in_mid_gap_eV": 0.11, "growth_for_these_energies": {"favours_the_defect": "most", "chemical_potentials_from_elements_at_0_K_eV": {"Zn": 0.0, "Ca": -3.17}, "in_equilibrium_with": ["the phases into which the crystal would decompose, in its place", "solid CaO from the Materials Project", "solid ZnO from the Materials Project"]}}, "ground_state": {"method": "r²SCAN", "program": "our DFT code", "energy_above_hull_meV_per_atom": 100, "magnetic_order": "none"}, "notes_on_the_results": {"notes": ["Aligned by the mean electrostatic potential, HSE06's valence-band top lies 0.79 eV below r²SCAN's, and its conduction-band bottom 0.32 eV above r²SCAN's, whose gap is 2.96 eV with the supercell's settings. Unless it is said below, a deep level stays put while those edges move, so its depth changes by that edge's shift.", "At a charge of 0, it has 4 O at 1.98 to 2.11 Å, where Ca had 5 O at 2.20 to 2.46 Å (of which 1 O is now 2.85 Å away). At a charge of +1 the defect has the localised hole. 39% of its orbital is on one O, with 17% on one Zn and 19% in all on two more O nearby. The first O's 2 bonds to Zn, of 1.94 to 2.02 Å, lengthen by 0.01 Å, and its 2 bonds to Ca, of 2.20 Å, lengthen by 0.08 Å.", "At a charge of +2 it or the atoms near it can rearrange, but the best such structure that was found misses being stable by 0.45 eV where it comes nearest: it has 4 O at 1.99 to 2.06 Å, where Ca had 5 O at 2.20 to 2.46 Å (of which 1 O is now 2.86 Å away), and lies 0.5 Å off the site, and one O atom has moved 1.5 Å off its site, and two O have formed a bond of 1.52 Å.", "These energies put the crystal 100 meV per atom above its competing phases of other formulas, so it is taken as level with them, which narrows the chemical potentials' range or fixes them.", "The following capture's numbers are only for information, and aren't settled, since the energy of one of its two charges isn't. At a charge of +1 the defect can capture an electron from the conduction-band bottom, which frees 3.48 eV. The atoms then move, by 2.2 amu^½ Å in mass-weighted distance, and give 0.66 eV to phonons, so the emission peaks at 2.81 eV. Of that relaxation, 0.29 eV is the correction for the cell's size, mostly for the ions' polarisation beyond it. The motion and its forces are only those within the cell. By the forces that set off that motion, the phonons' mean energy is 56 meV, and so the Huang–Rhys factor is 12. That makes the band 0.46 eV wide at half its height in the cold, and 0.51 eV at 300 K. The two states' parabolas cross 3.0 eV up, which is the classical barrier to capture without light. Any error in HSE06's gap passes into these energies.", "A hole traps itself beside it by 0.59 eV, and in the perfect crystal by 0.57 eV, so the defect hardly binds it, and the energy and levels at a charge of +1 aren't counted.", "These numbers aren't settled, and are only for information. With the Fermi level at the valence-band top, the formation energy came out at −0.04 eV at a charge of +2 and −0.48 eV at +1. A localised carrier's energy is from an orbital of the distorted cell without it, and moves with its band edge from r²SCAN to HSE06. Counted from the valence-band top, the runs put the level (+1/0) at 0.59 eV.", "O₂ is taken as no richer than at 1000 K and 1 bar, and all else is at 0 K. No growth is in equilibrium with so unstable a crystal. Its own atoms' chemical potentials are on average 0.10 eV higher than those that are used, and one element's may be many times that, which would shift the formation energies, but not the levels.", "Another form of this crystal is 2 meV per atom lower, so this one may be unstable to a distortion that this supercell can't hold."], "on_the_method": {"known_error": "This sort of defect wasn't checked systematically, but donors' levels deeper than 0.1 eV were 0.4 eV from measured ones on average, and anion vacancies' 0.6 eV; formation energies were 0.5 eV off for Schottky and Frenkel pairs, nearly all in halides, and a like calculation of neutral oxygen vacancies was 0.8 eV off."}}, "run_times": {"this_property": ["Our DFT code, r²SCAN single point (12 atoms, 48 k-points): 9 s on 4 vCPUs (AMD EPYC).", "Our DFT code, HSE06 single point with band energies (12 atoms, 48 k-points, bands at 1 k-point): 50 s on 16 vCPUs (AMD EPYC).", "Our DFT code, r²SCAN single point with band energies (12 atoms, 150 k-points, bands at 4 k-points): 14 s on 4 vCPUs (AMD EPYC).", "Our DFT code, r²SCAN DFPT Γ-point phonons, permittivity and Born charges with their ground state (12 atoms, 48 k-points, further k-points of its own for the field's response): 32 s on 16 vCPUs (AMD EPYC).", "pydefect, finite-size charge corrections, 21 runs: 2 to 6 s each on 4 vCPUs, summing to 60 s.", "Its runs, timed or not, include those on the perfect crystal, and any on an element, but not those behind its hull of competing phases."]}}